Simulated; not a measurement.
{"formula": "Cs2CaCe2S6", "space_group": "C2/m", "property": "refractive index and optical absorption", "method": {"name": "r²SCAN+rVV10 by independent particles, moved to HSE06's gap, without excitons, local fields, phonons or spin–orbit coupling", "program": "dft", "known_error": "In our tests on 54 crystals with direct gaps over 1.2 eV, it missed the refractive index measured below the gap by 3% on average, while Abbe numbers were about a quarter too high, and absorption near the edge was often only half the measured."}, "notes": ["r²SCAN+rVV10 misplaces the f levels of Ce, so the transitions from or to them are unreliable.", "The onsets share the error of HSE06's gap. In our three tests on gaps that end in an empty f level, HSE06 without spin–orbit coupling lay 0 to 1.1 eV above the measured optical gap.", "Coordinates of k are in the reciprocal axes of the conventional cell.", "The remaining notes are on the crystal's structure and ground state.", "r²SCAN leaves the 4f electron of trivalent Ce at the Fermi level, which can make an insulator a metal. A partly filled 4f shell has several states in r²SCAN, and a calculation can end in one that is up to 0.1 eV per atom above the lowest.", "The gap in r²SCAN+rVV10 is typically 20 to 30% too narrow, by our tests."], "caution": "Some of these results are doubtful; see the notes after them.", "values": {"refractive_index_at_long_wavelengths": 2.19, "electronic_permittivity": 4.81, "refractive_index_at_589_nm": 2.4, "refractive_index_at_589_nm_by_polarisation": {"perpendicular to the ab plane": 2.19, "along b": 2.49, "along a": 2.5}, "birefringence_at_long_wavelengths": 0.187, "birefringence_at_589_nm": 0.305, "abbe_number": null, "onset_of_direct_absorption_at_1_per_μm_eV": 2.66, "onset_above_band_gap_eV": 0.2, "onset_of_direct_absorption_at_10_per_μm_eV": 2.75, "direct_absorption_at_589_nm_per_μm": 0, "efficiency_of_an_ideal_solar_cell_0.5_μm_thick_by_direct_absorption_percent": 8.9}, "structure": {"cell": {"a": 7.083, "b": 12.307, "c": 8.414, "beta": 105.46}, "sites": [["Cs", "4g", 0, 0.1623, 0], ["Ca", "2c", 0, 0, 0.5], ["Ce", "4h", 0, 0.3342, 0.5], ["S", "4i", 0.2887, 0, 0.3211], ["S", "8j", 0.2291, 0.1745, 0.6782]], "relaxed_in": "r²SCAN+rVV10", "starting_structure": "a calculated one from the Alexandria database"}, "ground_state": {"method": "r²SCAN+rVV10", "program": "dft", "energy_above_hull_meV_per_atom": 32, "magnetic_order": "none"}, "notes_on_the_results": {"notes": ["Every transition is moved up by 1.03 eV, which makes the least direct gap 2.56 eV, as in HSE06. The band gap in HSE06 is 2.47 eV, and without phonons nothing is absorbed between the two.", "The transition across r²SCAN+rVV10's least direct gap, at the zone-boundary point k = (0.5, 0.5, 0), is forbidden or nearly so: its Kane energy 2|p|²/m is under 0.01 eV. The first transition at that point whose mean Kane energy is 1 eV or more lies 2.66 eV higher.", "The polarisations' onsets lie close together: their spread, from where one reaches 1 per μm to where all do, is 0.07 eV.", "Up to 10 eV, the mean ε₂, smoothed by 0.1 eV, has peaks of 3.8 at 3.2 eV, 3.8 at 4.9 eV and 6.4 at 8.4 eV.", "The mean index rises by 0.3043 from 656 to 486 nm, for an Abbe number of 4.6, which doesn't count, since the crystal absorbs at or near those wavelengths.", "Sunlight (AM1.5G) offers 6.6 mA/cm² above the band gap of 2.47 eV, of which a film 500 nm thick on a mirror, with no reflection at its front, absorbs 4.5 by direct transitions. With only the radiative loss of a perfect absorber with that gap, a film's efficiency would be 8.9%.", "Spin–orbit coupling, which is left out, narrows the band gap by 0.08 eV, and may move the onsets by as much.", "The remaining notes are on the crystal's structure and ground state.", "Its Ce comes out tetravalent, with no moment, which is doubtful in a compound without N, O, F or Cl: in our tests Ce was trivalent in all 30 such compounds that had a gap and a measured structure, though most of their formulas ask for that. So the real crystal, if it exists, may have moments on Ce, and then a narrower gap or none, whatever the method's usual error."]}, "run_times": {"this_property": ["HSE06 single point with band energies (11 atoms, 30 k-points, bands at 4 k-points): 83 s on 16 vCPUs (AMD EPYC).", "r²SCAN+rVV10 single point with independent-particle optics (11 atoms, 48 k-points, 135 bands, k·p interpolation between the k-points): 99 s on 4 vCPUs (Intel Xeon).", "r²SCAN+rVV10 single point with independent-particle optics (11 atoms, 48 k-points, 1 k-point for the optics, 51 empty bands): 54 s on 4 vCPUs (Intel Xeon).", "Together these used 32 vCPU-minutes."]}}